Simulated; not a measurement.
{"step": "SiH2CH3* → CH3* + SiH2*", "face": "NiSi(111)", "about": "Part of a network of reactions for the thermal atomic layer deposition of NiSi on itself. The slab was cut from the crystal at rev-vdW-DF2's lattice (a = 5.156, b = 3.364, c = 5.600 Å), and is 8.2 Å thick, with its lowest 57% of atoms held and Ni and Si outermost. In rev-vdW-DF2 it had the lowest surface energy, by only 1 to 3%, of 39 endings of 9 low-index faces that aren't polar, each in its smallest cell, at chemical potentials midway between those of the film's equilibria with its two neighbouring solids. In rev-vdW-DF2's tests of this slab with Cl, CO and an adatom, a finer k-mesh than the energies' moved an energy of adsorption by up to 0.01 eV (0.8%), a wider cell (where the site was the same) by 0.009 eV (0.7%), and more held layers by 0.03 eV (2.3%), where the percentages are of those energies' mean size.", "method": "Plane-wave PAW DFT in our DFT code. rev-vdW-DF2 made the structures and vibrations, from starts that learned potentials proposed, and r²SCAN+rVV10, optB88-vdW and RPBE are single points on those structures. optB88-vdW is close kin to rev-vdW-DF2, so their agreement shows little, and RPBE has no dispersion, so it binds large fragments too weakly. A star marks what is adsorbed. Each fragment is alone in its cell on a clean face, where a film that grows is crowded and rough. Energies are electronic, with no zero-point energy unless they say so. The slab is Ni42Si48, with its lowest 51 atoms held, in a cell of 1.16 nm² by 25 Å, with a dipole correction. Its k-mesh is 2×2 shifted for structures and 3×3 shifted for energies, which are extrapolated from a Gaussian smearing of 0.2 eV. Each energy had a search for lower electronic states. rev-vdW-DF2's also tested for a magnet, and the other methods have spin only where it found one. Wavenumbers are with the slab held still, so by the reduced mass the stretch of a bond to one of its atoms is too low, by up to about half where that atom is much the lighter. Reactants and products are each at their lowest found, and apart, from runs that aren't among those timed here. Atoms count as bonded within 1.22 times the sum of their covalent radii plus 0.1 Å, and hollows of different stacking aren't told apart.", "search": "The learned potential PET-MAD began 18 scans and 40 guesses with the bonds half made, and refined the lowest, which it also tried at 24 other places. Another learned potential climbed from 32 copies of the lowest tops. DFT tried 3 of the lowest paths, and a lower one may exist. Moves between sites and conformers are taken to be faster than the step. One calculator jumped between all these structures, which is the likely cause of any warning on its trajectory's energy.", "known_errors": ["Against 15 barriers of small molecules on Ru, Rh, Ir and NiAl, derived from measurements (three are those of functionals that match molecular beams, one of them RPBE), the mean absolute error was 0.41 eV (46% of the mean size) in rev-vdW-DF2, 0.50 (55%) in r²SCAN+rVV10, 0.35 (39%) in optB88-vdW and 0.16 (18%) in RPBE. On average rev-vdW-DF2 put the 7 from the gas 0.56 eV (77%) too low, the 5 splittings on the surface 0.29 eV (31%) too low and the 3 recombinations 0.28 eV (22%) too high. In rev-vdW-DF2, 29 differences between them of over 0.2 eV (0.87 on average) were 58% off, and 86% had the right sign. So rev-vdW-DF2 missed our pass mark (0.2 eV and 25%, with differences under 50% off and 85% right in sign). RPBE met it. Trends between faces are barely tested. No measured case had a halogen, a precursor or a large ligand, or was on Mo or a silicide.", "A random 162 steps were searched again on PET-MAD alone, about three times as hard and from another seed. In rev-vdW-DF2 its top was over 0.1 eV lower (about 14% of a typical barrier) in 24, and that much higher in 11. Only 10 of the lower ones were converged saddles that lead to the products, and those were at most 0.5 eV lower.", "As a test of the program alone, VASP made r²SCAN+rVV10 single points on the same structures for 1099 steps of smaller fragments without spin. Its barriers differed from our DFT code's by a mean 0.004 eV (0.6% of their mean size), and by at most 0.03."], "outcome": "The top is a saddle that was converged on DFT's forces, with a negative curvature along its mode. DFT relaxations from its two sides gave the structures before and after it. Those could stop at 0.05 eV/Å, so either may be a shelf and no true minimum.", "top_above_the_reactants_eV": {"rev-vdW-DF2": 0.87, "r²SCAN+rVV10": 0.82, "optB88-vdW": 1.0, "RPBE": 1.04, "range": "0.22 eV, 24% of their mean size (0.18 eV without RPBE)"}, "reaction_energy_eV": {"rev-vdW-DF2": -0.44, "r²SCAN+rVV10": -0.56, "optB88-vdW": -0.4, "RPBE": -0.38, "range": "0.18 eV, 40% of their mean size (0.16 eV without RPBE)", "signs": "agree"}, "rates": {"about": "By transition-state theory, at kT/h over the highest in free energy of the top and the two sides, with no tunnelling, diffusion or count of equivalent paths. Where two fragments meet, a constant is per site, and is to be multiplied by both coverages. The adsorbate's atoms vibrate harmonically on a rigid slab, with imaginary modes and those under 50 cm⁻¹ raised to that, which understates the entropy of what is loosely bound.", "°C": [200, 300, 400], "forward": {"rev-vdW-DF2_zero_point_change_to_the_top_eV": -0.04, "rev-vdW-DF2_prefactor_over_the_top_at_300_°C_per_s": "1.2e+12", "log10_rate_constant_per_s": {"rev-vdW-DF2": [3.2, 4.8, 5.9], "r²SCAN+rVV10": [3.8, 5.2, 6.3], "optB88-vdW": [1.9, 3.7, 5.0], "RPBE": [1.4, 3.3, 4.6], "range": [2.4, 1.9, 1.7], "range_without_RPBE": [1.9, 1.5, 1.3]}}, "backward": {"rev-vdW-DF2_zero_point_change_to_the_top_eV": -0.01, "rev-vdW-DF2_prefactor_over_the_top_at_300_°C_per_s": "4.2e+12", "log10_rate_constant_per_s": {"rev-vdW-DF2": [-1.3, 1.2, 2.9], "r²SCAN+rVV10": [-1.9, 0.6, 2.4], "optB88-vdW": [-2.1, 0.5, 2.3], "RPBE": [-2.4, 0.3, 2.1], "range": [1.1, 0.9, 0.8], "range_without_RPBE": [0.8, 0.7, 0.6]}}}, "in_rev-vdW-DF2": {"apart": {"SiH2CH3*": "Si to 1 Si", "CH3*": "C to 1 Si", "SiH2*": "Si to 2 Si"}, "along_the_path": {"before": {"eV_against_the_top_on_the_structures_mesh": -0.86, "parting_C1–Si5_Å": 1.88, "bonded": "Si to 1 Si"}, "top": {"eV_against_the_top_on_the_structures_mesh": 0.0, "parting_C1–Si5_Å": 2.19, "bonded": "C to 1 Si; Si to 1 Ni and 1 Si"}, "after": {"eV_against_the_top_on_the_structures_mesh": -1.07, "parting_C1–Si5_Å": 3.86, "bonded": "C to 1 Si; Si to 1 Ni and 2 Si"}}, "at_the_top": {"bonds_to_the_slab_Å": {"C1–Si(s)": [2.12], "Si5–Ni(s)": [2.22], "Si5–Si(s)": [2.54]}, "own_bonds_Å": {"C1–H2": 1.1, "C1–H3": 1.1, "C1–H4": 1.11, "C1–Si5": 2.19, "Si5–H6": 1.5, "Si5–H7": 1.5}, "bader_charge_e": -0.11, "bader_charges_e": {"C1": -0.8, "H2": 0.06, "H3": 0.06, "H4": 0.06, "Si5": 1.77, "H6": -0.64, "H7": -0.64}, "work_function_eV": {"clean": 4.92, "with_it": 4.36}, "d_band_centre_of_the_bonded_atoms_when_clean_eV": -2.02, "largest_move_of_a_slab_atom_Å": 0.12, "wavenumbers_cm-1": "61i 82 100 129 154 319 387 444 579 636 749 759 920 1206 1356 1377 2102 2115 2894 2950 3036", "structure_Å": "C1 0.00 0.00 2.02; H2 -1.04 0.25 1.74; H3 0.62 0.90 2.14; H4 -0.11 -0.42 3.04; Si5 0.87 -2.02 1.96; H6 -0.16 -2.63 2.86; H7 2.03 -1.64 2.82; Si(s) 0.57 -0.41 0.01; Ni(s) 1.18 -2.65 -0.14"}}, "run_times": ["a search for a fragment's poses with the learned potential PET-MAD (97 atoms): 258 s on 16 vCPUs (AMD EPYC).", "a search for a step's saddles with the learned potential PET-MAD (97 atoms): 1,885 s on 16 vCPUs (AMD EPYC).", "rev-vdW-DF2 search for a saddle and its ends in our DFT code, with the learned potential PET-MAD choosing the steps, 2 runs (97 atoms): 785 to 939 s each on 16 vCPUs (AMD EPYC).", "rev-vdW-DF2 relaxation of a slab in our DFT code (90 atoms): 40 s on 16 vCPUs (AMD EPYC).", "rev-vdW-DF2 single point on a slab in our DFT code, with a search for lower electronic states, 3 runs (90 to 97 atoms): 27 to 433 s each on 16 vCPUs (AMD EPYC).", "r²SCAN+rVV10 single point on a slab in our DFT code, with a search for lower electronic states, 2 runs (90 to 97 atoms): 126 to 234 s each on 16 vCPUs (AMD EPYC).", "optB88-vdW single point on a slab in our DFT code, with a search for lower electronic states, 2 runs (90 to 97 atoms): 44 to 67 s each on 16 vCPUs (AMD EPYC).", "RPBE single point on a slab in our DFT code, with a search for lower electronic states, 2 runs (90 to 97 atoms): 29 to 79 s each on 16 vCPUs (AMD EPYC).", "searches for saddles and their ends with a learned potential, and not DFT (97 atoms): 27 s on one shared H100.", "rev-vdW-DF2 force constants of an adsorbate by finite differences in our DFT code, 2 runs (97 atoms): 345 to 546 s each on 16 vCPUs (AMD EPYC)."]}